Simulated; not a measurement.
{"formula": "C24H26CuO4", "space_group": "P-1", "property": "magnetic ground state among collinear orders", "method": {"name": "r²SCAN+rVV10", "program": "dft", "known_error": "On insulators without a U in our tests, it told rightly whether a magnet has a net moment or is an antiferromagnet in 124 of 135, missed measured ordered moments by 0.4 μB on average, and gave an order to 9 of 22 that really have none. Its competing phases and elements may have used any of our builds. Put on one zero, their energies agreed within 0.13 meV per atom in nine of ten, but about one magnetic run in fifty ended in another state."}, "notes": ["The moments are spins alone, and a site's is that within a sphere whose radius is about 0.4 of its atom's shortest bond.", "A label such as O1 counts that element's sites, in the structure's order.", "r²SCAN binds monovalent Cu in oxides too weakly against divalent Cu and the metal, by about 0.1 eV for each Cu atom in our test against measurement. So it makes Cu₂O unstable against CuO and Cu, though the real one is stable.", "Without a U, the gap in r²SCAN+rVV10 of a compound with moments on an open d shell can be several times too narrow."], "caution": "Some of these results are doubtful; see the notes after them.", "values": {"magnetic_order": "ferromagnetic", "kind_of_order_is_decided_in_this_method": false, "net_moment_μB_per_formula_unit": 1.0, "magnetisation_T": 0.024, "site_moments_μB": {"Cu": 0.64, "O1": 0.06, "O2": 0.06}, "list_of_orders": [{"order": "spins opposed in all of the Cu–Cu pairs at 4.78 Å, all at 9.75 Å and all at 11.57 Å", "energy_meV_per_magnetic_atom": -0.1}, {"order": "spins opposed in all of the Cu–Cu pairs at 4.78 Å, all at 9.75 Å and none at 11.57 Å", "energy_meV_per_magnetic_atom": 0.0}, {"order": "spins opposed in all of the Cu–Cu pairs at 4.78 Å, none at 9.75 Å and all at 11.57 Å", "energy_meV_per_magnetic_atom": 0.0}, {"order": "spins opposed in all of the Cu–Cu pairs at 4.78 Å, none at 9.75 Å and none at 11.57 Å", "energy_meV_per_magnetic_atom": 0.0}, {"order": "parallel spins", "energy_meV_per_magnetic_atom": 0}]}, "structure": {"cell": {"a": 4.783, "b": 9.755, "c": 11.566, "alpha": 112.25, "beta": 99.4, "gamma": 97.11}, "sites": [["Cu", "1a", 0, 0, 0], ["H", "2i", 0.0433, 0.2993, 0.2823], ["H", "2i", 0.0578, 0.3338, 0.1467], ["H", "2i", 0.0948, 0.8486, 0.2957], ["H", "2i", 0.1663, 0.5871, 0.1925], ["H", "2i", 0.1251, 0.9376, 0.7136], ["H", "2i", 0.22, 0.092, 0.5469], ["H", "2i", 0.1744, 0.7241, 0.0561], ["H", "2i", 0.2068, 0.7715, 0.6081], ["H", "2i", 0.3073, 0.5656, 0.9666], ["H", "2i", 0.4053, 0.5588, 0.6095], ["H", "2i", 0.4645, 0.2967, 0.5002], ["H", "2i", 0.4394, 0.9492, 0.6517], ["H", "2i", 0.48, 0.3013, 0.8806], ["C", "2i", 0.0109, 0.2393, 0.6807], ["C", "2i", 0.0263, 0.6128, 0.2595], ["C", "2i", 0.0786, 0.6651, 0.786], ["C", "2i", 0.1136, 0.5042, 0.7163], ["C", "2i", 0.1877, 0.2064, 0.5937], ["C", "2i", 0.2898, 0.4693, 0.6283], ["C", "2i", 0.3248, 0.3218, 0.5671], ["C", "2i", 0.3034, 0.8817, 0.6857], ["C", "2i", 0.3647, 0.7761, 0.8549], ["C", "2i", 0.3709, 0.685, 0.0321], ["C", "2i", 0.4869, 0.222, 0.0282], ["C", "2i", 0.48, 0.8723, 0.8015], ["O", "2i", 0.2366, 0.1434, 0.9638], ["O", "2i", 0.2726, 0.0385, 0.1538]], "relaxed_in": "r²SCAN+rVV10", "starting_structure": "a measured one from the Crystallography Open Database"}, "ground_state": {"method": "r²SCAN+rVV10", "program": "dft", "energy_above_hull_meV_per_atom": 160}, "notes_on_the_results": {"notes": ["By their coarse meshes of k-points, the list's energies can be several meV off.", "The lowest orders that were compared lie within 1 meV per magnetic atom of each other, so in this method the crystal would order only below about 10 K, if at all, unless other pairs of spins couple more strongly.", "Its volume ends 8% smaller than in the measured structure from which it began. The calculation leaves out thermal and zero-point expansion.", "The magnetic order is undecided, since the lowest states are too close to rank with confidence. One of them has opposed spins and no net moment, and the values are for another.", "This is the lowest state found from nine collinear starts. The list's distances and energies, per Cu, are from rougher runs with fewer k-points, on the structure relaxed from parallel spins. With the full k-points, and relaxed only where that promised a gain, the best other state lies within 0.1 meV per Cu of it. The list leaves out further states, from 0.0 up."]}}